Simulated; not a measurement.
{"formula": "KAg2SbS4", "space_group": "I-42m", "property": "relaxed structure and ground state", "method": {"name": "SCAN", "program": "VASP 6.6.1", "in_general": "The crystal is relaxed with density functional theory in VASP, a plane-wave PAW code, using SCAN, a meta-GGA functional, with spin. DFT starts from a learned potential's guess (PET-MAD or PET-OMat) where that lies near the starting structure, and from the starting structure too where the guess goes far. A few collinear magnetic orders are tried wherever a moment survives, and the relaxation keeps the starting symmetry unless such an order lowers it. All this is at 0 K, for perfectly ordered crystals, without zero-point energy, spin–orbit coupling, a Hubbard U or long-range dispersion forces. VASP gives the energies, forces and stresses, and our own optimiser moves the atoms and the cell, with the stress corrected for the finite cutoff."}, "structure": {"cell": {"a": 6.826, "c": 8.644}, "sites": [["K", "2a", 0, 0, 0], ["Ag", "4d", 0, 0.5, 0.25], ["Sb", "2b", 0, 0, 0.5], ["S", "8i", 0.1999, 0.1999, 0.3434]], "relaxed_in": "SCAN", "starting_structure": "a measured one from the Crystallography Open Database", "before_relaxation": {"space_group": "I-42m", "cell": {"a": 6.886, "c": 8.438}, "sites": [["K", "2a", 0, 0, 0], ["Ag", "4d", 0, 0.5, 0.25], ["Sb", "2b", 0, 0, 0.5], ["S", "8i", 0.199, 0.199, 0.342]]}}, "values": {"volume_Å3_per_atom": 25.17, "density_g_per_cm3": 4.16, "formation_energy_eV_per_atom": -0.457, "band_gap_eV": 0.61, "least_direct_gap_eV": 1.41, "magnetic_order": "none"}, "measured": ["Measured at an unlisted temperature: a = 6.886 Å and c = 8.438 Å (Schimek et al., Journal of Solid State Chemistry, 1996; COD 1509659). The relaxed volume is 0.7% larger. In the measured cell, the relaxed fractional coordinates put every atom within 0.02 Å of its measured place."], "notes_on_the_results": {"notes": ["Relaxed KAg₂SbS₄: space group I-42m, 8 atoms in the primitive cell, 25.17 Å³ per atom, 4.16 g/cm³", "Neighbours: K has 8 S (4 at 3.20 and 4 at 3.54 Å) [KS₈ triangular dodecahedron]. Ag has 4 S at 2.59 Å [AgS₄, with angles of 96 and 144°]. Sb has 4 S at 2.36 Å [SbS₄ tetrahedron]. S has 1 Sb at 2.36 Å, 2 Ag at 2.59 Å and 2 K at 3.20 and 3.54 Å.", "Formation energy: −0.457 eV per atom, from bcc K (space group Im-3m), fcc Ag (space group Fm-3m), rhombohedral Sb (space group R-3m) and orthorhombic S₈ (space group Fddd).", "Magnetism: no moments survive from a start with parallel spins.", "Band gap (SCAN): 0.61 eV, indirect, from the zone-boundary point k = (0, 0, 1) to Γ. The least direct gap is 1.41 eV, at the zone-boundary point k = (0, 0, 1). Here k is in the reciprocal axes of the conventional cell."]}, "run_times": {"this_calculation": ["VASP, SCAN single point, 3 runs (8 atoms): from 2.4 min (3×3×3 k-mesh, spin-polarised, light settings) to 4.8 min (128 k-points) on 4 vCPUs (AMD EPYC), summing to 11 min.", "The learned potential PET-OMat, finite-difference Hessian to precondition DFT's relaxation (8 atoms): 10 s on 4 vCPUs (AMD EPYC).", "VASP, SCAN relaxation (8 atoms, 75 k-points, 3 steps): 5.8 min on 16 vCPUs (AMD EPYC).", "VASP, SCAN single point with band energies (8 atoms, 5×5×5 k-mesh, bands at 73 k-points): 5.3 min on 16 vCPUs (AMD EPYC).", "Together these used 3.7 vCPU-hours."]}}